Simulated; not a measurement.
{"material": "amorphous SiO₂/largely crystalline HfO₂ with an oxide layer of 75% Ga and 25% Ti", "family": "dipole layers between amorphous silica and largely crystalline hafnia", "design": {"dopant": "Ga", "codopant": "Ti", "share": 25}, "added_cations_1e14_per_cm2": {"Ga": 5.44, "Ti": 1.81}, "method": "Learned potentials made this structure. NEP89 quenched the two films, and PET-MAD relaxed them, and then, with every mass set to 25 u, melted the middle of the stack at 5000 K, held it at 3200 K for 4.5 ps, cooled it to 1400 K in 9 ps and then to 100 K, and relaxed it. r²SCAN at 500 eV (PAW, Γ point, dipole correction) then relaxed it for up to 12 steps, towards 0.12 eV/Å. Atoms tagged 0 stayed where the potentials put them, and those tagged 2 moved as one body. The undoped stacks' and crystalline oxides' values were calculated beforehand in the DFT code, with the same PAW files. A threshold shift is the vacuum step of a blank, which is the same stack with a layer of HfO₂, less this stack's.", "check_against_measurements": "This method missed its check: for six elements, differences between mean shifts were 0.32 V off, where 0.25 was allowed and predicting no change gives 0.44. That supports a large change's direction, and not its size. The other quantities are unchecked. No measured shift was compared for Ga. Measured with Ti alone, in other stacks: about +0.25 V for 1 nm of its oxide (Maeng et al., Applied Physics Letters 96, 082905, 2010).", "limits": "There is no silicon channel, gate metal or fixed charge, and the layer was put at the interface by hand. The potentials have no explicit long-range electrostatics. PET-MAD's energies favour large dipoles more than r²SCAN's do, so it probably exaggerates differences between layers. The slab's free faces can set its gap. The melt's height is fixed by an assumed volume for each oxide, which the added thickness mostly repeats.", "note": "This is one small glass. Its step scatters from glass to glass by 0.6 to 1.2 V, depending on the layer, so only the mean of many is a prediction. A state's shares are as the DFT code divides it among the atoms, and another division would give other shares.", "zero_of_the_shifts": "The blank only adds HfO₂ to HfO₂, which should shift nothing, yet its vacuum step lies 0.26 ± 0.05 V from that of the stack with no layer, for an unknown cause. So the zero of these shifts is unsure by about that much, and those from the blank were mostly more negative than the measured ones.", "threshold_shift_of_all_cells_V": {"mean": 0.077, "standard_error": 0.066, "cells": 128, "mean_from_the_stack_with_no_layer": 0.342}, "r2SCAN": {"vacuum_step_hafnia_less_silica_eV": -1.898, "slab_gap_eV": 3.056, "highest_filled_state_shares": {"O": 0.94, "Si": 0.0, "Hf": 0.02, "Ti": 0.01, "Ga": 0.02}, "lowest_empty_state_shares": {"O": 0.2, "Si": 0.0, "Hf": 0.02, "Ti": 0.75, "Ga": 0.02}, "threshold_shift_V": 0.107, "largest_force_left_eV_per_angstrom": 1.284, "dopants": {"Ga": {"effective_coordination_number": 4.12, "oxygen_bond_angstrom": 1.886, "share_of_its_oxygens_on_Si": 0.35, "share_of_its_oxygens_on_Hf": 0.65}, "Ti": {"effective_coordination_number": 4.88, "oxygen_bond_angstrom": 1.921, "share_of_its_oxygens_on_Si": 0.18, "share_of_its_oxygens_on_Hf": 0.64}}, "Si_O_Si_bridges": 40, "oxygens_on_one_Si": 17, "O_O_bonds": 0}, "structure_from_the_learned_potentials": {"cell_angstrom": [10.5, 10.5, 29.0], "elements": "O O Si O Si O Si O O O O Si O Si O O Si O O O O O O Si O O O O Si O O O Si Si Si O O Si O O Si O Si O O Si Si O O Si O Si Si O Si Si O O O O O O O O O O O Si O O Si Si Hf O O Hf O Hf Hf O O O O O O Hf O Hf O O O O O Hf Hf O Hf Hf O O Hf Hf O O Hf Hf Hf O O Hf O Hf O O O O O O Hf Hf O O O Hf O Hf O O O O O O O O O O O O Hf O O O Hf Hf O O O Ti Ga O O O O O Ga Ga O Ga O O O O Ti Ga Ga", "tags": "111000110001001010101111110011110111101001001100010100001011100110110101222222112212222211212222122111211211212111222212121211211121111121121121111111111111111111111", "positions_angstrom": [[4.725, 3.866, 19.277], [3.309, 5.173, 10.424], [0.479, 6.227, 11.167], [10.055, 2.446, 9.252], [4.059, 4.326, 6.302], [10.076, 6.903, 8.094], [4.546, 5.709, 11.349], [10.467, 8.981, 14.575], [9.13, 8.247, 6.215], [6.52, 6.773, 8.057], [8.006, 0.011, 6.147], [4.354, 8.596, 10.913], [5.602, 4.932, 6.236], [1.937, 6.441, 5.994], [1.146, 7.273, 10.075], [5.473, 0.71, 6.885], [7.875, 5.249, 18.666], [7.048, 4.171, 8.289], [7.056, 7.079, 12.657], [9.766, 10.467, 8.0], [9.303, 0.488, 10.535], [5.43, 8.093, 9.89], [3.35, 9.434, 9.922], [2.957, 0.515, 9.677], [4.879, 3.274, 9.551], [9.58, 6.809, 11.754], [3.003, 5.303, 5.456], [2.064, 6.485, 7.62], [9.746, 9.919, 13.469], [7.147, 3.873, 17.736], [2.054, 3.195, 9.533], [4.885, 4.743, 12.627], [3.913, 1.186, 6.729], [8.273, 7.732, 11.798], [6.308, 4.065, 9.776], [4.923, 9.636, 12.021], [1.266, 5.953, 12.544], [9.46, 9.825, 6.51], [5.85, 5.548, 10.344], [7.665, 1.368, 8.342], [1.809, 9.397, 6.252], [7.959, 7.963, 10.221], [6.841, 5.403, 7.234], [6.835, 9.361, 8.261], [8.602, 9.108, 12.643], [0.572, 3.285, 10.187], [6.793, 7.977, 9.116], [0.389, 10.054, 5.726], [3.007, 0.001, 6.019], [4.49, 0.678, 12.259], [3.948, 2.685, 6.01], [3.435, 4.01, 9.307], [1.074, 7.456, 8.455], [0.328, 6.162, 5.689], [9.141, 1.09, 9.016], [9.542, 6.713, 6.567], [3.464, 0.755, 13.491], [3.537, 4.511, 7.783], [3.82, 1.244, 10.884], [7.101, 3.404, 11.028], [0.154, 4.818, 10.408], [3.166, 1.264, 8.174], [1.465, 8.93, 7.814], [0.499, 2.4, 11.57], [4.025, 7.218, 11.727], [2.218, 7.992, 5.49], [0.439, 10.407, 12.495], [4.868, 8.387, 16.529], [8.254, 5.712, 6.454], [1.389, 0.497, 10.052], [6.946, 0.243, 7.391], [0.284, 0.821, 11.184], [9.803, 8.908, 23.106], [2.8, 2.41, 21.538], [8.049, 4.814, 23.533], [8.052, 1.0, 22.018], [9.798, 2.413, 21.535], [4.551, 1.0, 22.021], [10.052, 2.188, 15.768], [8.059, 8.987, 19.076], [2.8, 7.658, 21.521], [1.052, 10.052, 23.538], [6.533, 6.231, 18.22], [8.055, 10.057, 23.539], [9.802, 5.131, 21.718], [6.302, 8.909, 23.11], [6.3, 10.385, 21.729], [1.053, 6.246, 22.001], [2.78, 4.515, 17.692], [8.051, 1.366, 19.756], [4.548, 10.056, 23.544], [0.846, 8.921, 19.958], [9.807, 7.659, 21.518], [2.802, 3.664, 23.119], [6.301, 3.667, 23.114], [8.049, 2.371, 23.49], [2.885, 2.862, 19.344], [9.8, 3.665, 23.117], [9.803, 10.385, 21.723], [8.016, 6.537, 19.967], [4.362, 0.128, 18.392], [0.771, 5.221, 14.338], [4.553, 2.369, 23.494], [6.045, 1.453, 17.892], [6.32, 7.921, 19.426], [1.052, 0.999, 22.017], [9.893, 2.421, 19.317], [1.183, 6.49, 19.448], [1.051, 7.61, 23.477], [9.748, 7.746, 19.363], [1.052, 4.808, 23.535], [0.79, 5.136, 17.908], [8.213, 4.003, 19.763], [2.549, 9.649, 18.314], [6.302, 5.132, 21.713], [8.054, 7.616, 23.472], [6.297, 2.411, 21.534], [2.803, 5.129, 21.721], [2.81, 7.966, 19.442], [8.052, 6.249, 21.999], [10.467, 8.459, 17.609], [4.553, 4.813, 23.535], [9.868, 0.714, 17.902], [2.801, 8.907, 23.109], [1.054, 1.251, 19.825], [7.756, 0.11, 17.406], [1.047, 2.366, 23.491], [4.439, 6.525, 19.829], [8.352, 9.21, 16.174], [4.589, 9.097, 19.766], [6.303, 7.662, 21.52], [6.354, 0.65, 15.612], [1.038, 3.782, 19.55], [4.515, 1.382, 19.952], [2.389, 4.31, 14.718], [10.341, 3.354, 17.429], [4.555, 7.615, 23.472], [0.684, 6.204, 16.096], [6.471, 2.729, 19.455], [2.801, 10.383, 21.725], [9.308, 5.882, 18.09], [4.013, 7.331, 17.471], [4.552, 6.248, 22.0], [3.178, 0.906, 15.412], [4.422, 2.443, 15.659], [5.916, 9.163, 17.621], [3.957, 9.714, 16.189], [9.729, 8.026, 15.948], [7.078, 7.217, 14.451], [3.076, 1.628, 17.782], [1.265, 1.218, 15.553], [8.996, 0.774, 14.079], [10.086, 3.684, 14.54], [8.177, 1.935, 16.473], [7.163, 1.183, 14.108], [0.801, 10.226, 18.628], [5.887, 1.488, 12.658], [6.167, 3.448, 12.621], [5.594, 7.714, 15.284], [6.891, 3.108, 14.37], [8.653, 6.736, 15.141], [5.218, 4.664, 16.456], [6.332, 2.822, 16.241], [3.578, 4.088, 15.984], [4.739, 5.471, 18.158]]}, "structure_after_r2SCAN": {"cell_angstrom": [10.5, 10.5, 29.0], "elements": "O O Si O Si O Si O O O O Si O Si O O Si O O O O O O Si O O O O Si O O O Si Si Si O O Si O O Si O Si O O Si Si O O Si O Si Si O Si Si O O O O O O O O O O O Si O O Si Si Hf O O Hf O Hf Hf O O O O O O Hf O Hf O O O O O Hf Hf O Hf Hf O O Hf Hf O O Hf Hf Hf O O Hf O Hf O O O O O O Hf Hf O O O Hf O Hf O O O O O O O O O O O O Hf O O O Hf Hf O O O Ti Ga O O O O O Ga Ga O Ga O O O O Ti Ga Ga", "tags": "111000110001001010101111110011110111101001001100010100001011100110110101222222112212222211212222122111211211212111222212121211211121111121121121111111111111111111111", "positions_angstrom": [[4.602, 3.946, 18.941], [3.263, 5.148, 10.393], [0.478, 6.196, 11.119], [10.055, 2.446, 9.252], [4.059, 4.326, 6.302], [10.076, 6.903, 8.094], [4.485, 5.701, 11.314], [10.419, 8.826, 14.369], [9.13, 8.247, 6.215], [6.52, 6.773, 8.057], [8.006, 0.011, 6.147], [4.315, 8.594, 10.938], [5.602, 4.932, 6.236], [1.937, 6.441, 5.994], [1.157, 7.276, 10.076], [5.473, 0.71, 6.885], [7.704, 5.342, 18.32], [7.048, 4.171, 8.289], [7.056, 7.174, 12.6], [9.766, 10.467, 8.0], [9.314, 0.51, 10.536], [5.558, 8.185, 10.065], [3.367, 9.382, 9.844], [2.949, 0.462, 9.619], [4.869, 3.261, 9.538], [9.625, 6.793, 11.788], [3.003, 5.303, 5.456], [2.064, 6.485, 7.62], [9.751, 9.87, 13.328], [7.026, 3.975, 17.354], [2.039, 3.177, 9.476], [4.793, 4.715, 12.586], [3.913, 1.186, 6.729], [8.29, 7.703, 11.716], [6.282, 4.076, 9.746], [4.693, 9.637, 12.122], [1.287, 5.774, 12.462], [9.46, 9.825, 6.51], [5.795, 5.547, 10.322], [7.665, 1.368, 8.342], [1.809, 9.397, 6.252], [8.052, 7.826, 10.11], [6.841, 5.403, 7.234], [6.835, 9.361, 8.261], [8.63, 9.143, 12.429], [0.577, 3.294, 10.151], [6.793, 7.977, 9.116], [0.389, 10.054, 5.726], [3.007, 0.001, 6.019], [4.398, 0.721, 12.186], [3.948, 2.685, 6.01], [3.421, 3.982, 9.288], [1.074, 7.456, 8.455], [0.328, 6.162, 5.689], [9.141, 1.09, 9.016], [9.542, 6.713, 6.567], [3.297, 1.011, 13.31], [3.537, 4.511, 7.783], [3.822, 1.226, 10.765], [7.111, 3.43, 10.974], [0.121, 4.82, 10.323], [3.166, 1.264, 8.174], [1.465, 8.93, 7.814], [0.546, 2.414, 11.539], [3.946, 7.196, 11.68], [2.218, 7.992, 5.49], [0.492, 10.423, 12.455], [4.643, 8.476, 16.155], [8.254, 5.712, 6.454], [1.389, 0.463, 10.011], [6.946, 0.243, 7.391], [0.312, 0.836, 11.149], [9.632, 9.009, 22.749], [2.628, 2.512, 21.18], [7.877, 4.916, 23.176], [7.881, 1.102, 21.661], [9.627, 2.514, 21.178], [4.379, 1.102, 21.664], [9.86, 2.112, 15.556], [7.866, 9.041, 18.655], [2.629, 7.76, 21.164], [0.88, 10.154, 23.181], [6.346, 6.3, 17.896], [7.883, 10.158, 23.182], [9.631, 5.232, 21.361], [6.131, 9.011, 22.753], [6.129, 10.487, 21.372], [0.882, 6.348, 21.644], [2.637, 4.612, 17.451], [7.894, 1.473, 19.493], [4.377, 10.157, 23.187], [0.667, 9.012, 19.576], [9.635, 7.76, 21.161], [2.631, 3.765, 22.762], [6.13, 3.768, 22.757], [7.878, 2.472, 23.133], [2.752, 2.948, 19.018], [9.629, 3.766, 22.76], [9.632, 10.486, 21.366], [7.849, 6.632, 19.614], [4.222, 0.207, 18.024], [0.616, 4.982, 14.134], [4.382, 2.47, 23.137], [5.895, 1.489, 17.521], [6.142, 7.998, 19.074], [0.88, 1.101, 21.66], [9.709, 2.43, 18.993], [0.994, 6.558, 19.16], [0.88, 7.712, 23.12], [9.57, 7.833, 19.01], [0.881, 4.91, 23.178], [0.626, 5.145, 17.682], [7.994, 4.109, 19.427], [2.384, 9.779, 17.966], [6.13, 5.233, 21.356], [7.883, 7.718, 23.115], [6.126, 2.513, 21.177], [2.632, 5.23, 21.364], [2.618, 8.086, 19.084], [7.881, 6.351, 21.642], [10.309, 8.488, 17.251], [4.382, 4.914, 23.178], [9.634, 0.723, 17.529], [2.63, 9.009, 22.752], [0.873, 1.298, 19.451], [7.519, -0.086, 16.82], [0.876, 2.467, 23.134], [4.257, 6.623, 19.476], [8.127, 8.783, 15.773], [4.411, 9.193, 19.41], [6.132, 7.763, 21.163], [6.388, 0.121, 15.154], [0.88, 3.825, 19.259], [4.328, 1.467, 19.587], [2.075, 3.802, 14.69], [10.132, 3.383, 17.16], [4.384, 7.717, 23.115], [0.633, 6.116, 15.806], [6.331, 2.784, 19.104], [2.63, 10.485, 21.368], [9.151, 5.974, 17.741], [3.762, 7.459, 17.134], [4.381, 6.349, 21.643], [2.914, 1.071, 15.205], [4.466, 2.449, 15.423], [5.714, 9.209, 17.273], [3.792, 9.861, 15.837], [9.741, 7.712, 15.628], [7.098, 7.43, 14.411], [2.932, 1.765, 17.397], [0.982, 0.993, 15.376], [8.965, 0.694, 13.962], [9.826, 3.57, 14.267], [7.912, 1.868, 16.106], [7.119, 1.155, 13.897], [0.61, 10.288, 18.202], [5.825, 1.488, 12.513], [6.102, 3.457, 12.499], [5.436, 7.709, 15.027], [6.844, 3.071, 14.19], [8.631, 6.496, 14.835], [5.01, 4.792, 16.138], [6.207, 2.964, 15.979], [3.427, 4.025, 15.753], [4.535, 5.573, 17.842]]}, "run_times": ["melt and quench of 2 cells with the learned potential PET-MAD, 64 runs (165 atoms): 2,139 to 5,651 s each on 4 vCPUs (AMD EPYC, Intel Xeon).", "r²SCAN relaxation, 128 runs (165 atoms): 107 to 778 s each on 16 vCPUs (AMD EPYC, Intel Xeon).", "HSE06 single point, 4 runs (165 atoms): 545 to 797 s each on 16 vCPUs (AMD EPYC)."]}